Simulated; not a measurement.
{"material": "amorphous Si₂N₂O", "defect": "Si in place of N", "method": "These results are calculated by density functional theory, in the hybrid HSE06 unless a key names another functional. The film is modelled by 6 periodic cells, with no surface, which were chosen from 32 for a low energy, a wide gap and few dangling bonds. First the learned potential PET-MAD-S 1.6 quenched 1 from the melt at about 60 K/ps, with springs to keep hot anions from pairing; learned NEP potentials quenched 5 from the melt at about 4 K/ps and a chosen density, with springs against gas molecules, and the learned PET-MAD-S 1.6 annealed those. r²SCAN then aged each by keeping whichever of over 100 local disturbances lowered it, and r²SCAN+rVV10 relaxed it to zero stress. Plain r²SCAN then relaxed its atoms once more. Each site is a random N atom of a cell. The film only relaxes about the defect, and isn't melted or annealed with it, so an impurity that was there during growth may be bonded otherwise. Our plane-wave PAW DFT code relaxed each charge at fixed volume and spin, first in r²SCAN (500 eV) from distorted starts and from the neighbouring charges' structures, and then in HSE06 (450 eV) from the best of those, at the k-point (¼, ¼, ¼), with Γ too for the band edges. Spin–orbit coupling and zero-point motion are left out. Charged cells have Kumagai and Oba's correction, and vertical levels that of Gake et al., both in our own code, with the film's dielectric constants from perturbation theory in r²SCAN, at Γ in one to three of its cells.", "known_error": "In our tests, mostly on vacancies, H and main-group guests in oxides and nitrides, a site's thermodynamic level in HSE06 moved by 0.05 eV in VASP at the same structures (root mean square), by 0.2 in a cell four times as large, and by 0.2 with 60% more starts, which moved a mean of six sites by 0.1. Most hardly moved, and a few by 1 eV or more. Those starts moved HSE06's vertical levels by 0.4 eV, and formation energies in both HSE06 and r²SCAN by 0.2, apart from two sites in Si₃N₄. Where we compared them, HSE06's gaps of such cells lay from about 1.5 eV under measured ones (SiO₂ and AlN) to about 1 over (Nb₂O₅), so whether a level near an edge is in a real film's gap isn't settled.", "check_against_measurements": "We found no measured level of an identified defect in an amorphous nitride. In HSE06, eleven vertical levels in amorphous oxides were 0.9 eV from measured absorption, photoemission and detrapping energies (root mean square), which misses our bar of 0.6, though an absorption also has the attraction that these leave out. The error in a change was 1.2 eV, against 2.1 for predicting none. HSE06's thermodynamic levels in two silicate glasses failed against redox potentials in melts: under 80% of pairs were in order, and changes were worse than predicting none. A melt compensates each charge and these cells don't, and the errors follow the defect's charge, by about 1 eV for each unit.", "warnings": ["Some of these results are doubtful; see the notes after them."], "definitions": "A level is the Fermi level at which two relaxed charges are equal in energy, whatever barrier lies between them. A vertical level keeps the atoms of its first charge, and has no attraction between electron and hole. Each method's edges are its own highest filled and lowest empty levels of the same cell with nothing added. They can be tail states, and they and the film's own traps can lie on the miscoordinated atoms that a fast quench leaves. U is the level at which a charge gains an electron less that at which it loses one. It is given only at sites where every carrier is on or beside the defect, so its mean needn't be the difference of the mean levels. A carrier counts as spread if under about half of it lies in a sphere of 15 atoms' volume. So small a cell can't hold a shallow, hydrogen-like state. A state with no unpaired electron is spin-restricted. Each method has its own state of each charge, which is the lowest that it found, except that one with a spread carrier has to be 0.7 eV lower to count, and one with a carrier trapped elsewhere 0.5 eV. Charges that weren't tried can be lower, as the film itself can trap further carriers. A bond is any contact within 0.45 Å of the covalent radii's sum that no third atom bridges at over 80°. Formation energies have the Fermi level at the method's own valence edge, and exchange atoms with Si and N₂ molecules. They leave out what the glass itself gained, where undoing the defect shows a gain.", "charges_tried": ["+2", "+1", "0", "−1"], "sites": 6, "levels": [{"charges": "+2/+1", "above_valence_edge_in_hse06_ev": {"mean": 0.35, "standard_deviation": 0.25, "sites": 6}, "below_conduction_edge_in_hse06_ev": {"mean": 4.33, "standard_deviation": 0.29, "sites": 6}, "above_valence_edge_by_site_in_hse06_ev": [0.6, 0.45, 0.12, 0.0, 0.31, 0.62], "above_valence_edge_where_all_carriers_are_on_or_beside_the_defect_in_hse06_ev": {"mean": 0.4, "standard_deviation": 0.25, "sites": 5}, "above_valence_edge_in_r2scan_ev": {"mean": -0.18, "standard_deviation": 0.28, "sites": 6}, "notes_on_hse06": ["At 1 of the 6 sites the spin changes on the atoms beside the Si, and hardly on the Si itself.", "At 1 of the 6 sites a carrier lies mainly on the film's atoms beyond the defect's first neighbours at charge +2, in a trap that the film has anyway or that the defect made.", "At 1 of the 6 sites it lies below the valence edge, so charge +2 is at best metastable."]}, {"charges": "+1/0", "above_valence_edge_in_hse06_ev": {"mean": 1.88, "standard_deviation": 0.95, "sites": 6}, "below_conduction_edge_in_hse06_ev": {"mean": 2.81, "standard_deviation": 0.68, "sites": 6}, "above_valence_edge_by_site_in_hse06_ev": [3.64, 1.68, 0.71, 1.76, 1.74, 1.75], "above_valence_edge_in_r2scan_ev": {"mean": 1.18, "standard_deviation": 0.91, "sites": 6}, "notes_on_hse06": ["At 2 of the 6 sites the spin changes on the atoms beside the Si, and hardly on the Si itself."]}, {"charges": "0/−1", "above_valence_edge_in_hse06_ev": {"mean": 1.94, "standard_deviation": 0.76, "sites": 6}, "below_conduction_edge_in_hse06_ev": {"mean": 2.74, "standard_deviation": 0.55, "sites": 6}, "above_valence_edge_by_site_in_hse06_ev": [2.84, 2.43, 0.73, 2.02, 1.41, 2.23], "above_valence_edge_in_r2scan_ev": {"mean": 1.37, "standard_deviation": 0.75, "sites": 6}, "notes_on_hse06": ["At 2 of the 6 sites the spin changes on the atoms beside the Si, and hardly on the Si itself."]}, {"charges": "+1/−1", "above_valence_edge_in_hse06_ev": {"mean": 1.91, "standard_deviation": 0.81, "sites": 6}, "below_conduction_edge_in_hse06_ev": {"mean": 2.77, "standard_deviation": 0.55, "sites": 6}, "above_valence_edge_by_site_in_hse06_ev": [3.24, 2.05, 0.72, 1.89, 1.57, 1.99], "above_valence_edge_in_r2scan_ev": {"mean": 1.27, "standard_deviation": 0.8, "sites": 6}}], "vertical_levels": [{"from_charge": "+2", "to_charge": "+1", "above_valence_edge_in_hse06_ev": {"mean": 1.82, "standard_deviation": 0.56, "sites": 5}, "below_conduction_edge_in_hse06_ev": {"mean": 2.96, "standard_deviation": 0.67, "sites": 5}, "above_valence_edge_by_site_in_hse06_ev": [1.57, 2.82, null, 1.5, 1.66, 1.54], "notes_on_hse06": ["At 1 of the 6 sites there is no value, as a carrier lay away from the defect, the orbital nearest the gap wasn't the defect's, the changed state wasn't found on it, or a calculation failed. The mean leaves such sites out."]}, {"from_charge": "+1", "to_charge": "+2", "above_valence_edge_in_hse06_ev": {"mean": -0.42, "standard_deviation": 0.27, "sites": 3}, "below_conduction_edge_in_hse06_ev": {"mean": 5.22, "standard_deviation": 0.33, "sites": 3}, "above_valence_edge_by_site_in_hse06_ev": [-0.32, -0.72, null, null, null, -0.22], "notes_on_hse06": ["At 3 of the 6 sites it lies within the valence band.", "At 3 of the 6 sites there is no value, as a carrier lay away from the defect, the orbital nearest the gap wasn't the defect's, the changed state wasn't found on it, or a calculation failed. The mean leaves such sites out."]}, {"from_charge": "+1", "to_charge": "0", "above_valence_edge_in_hse06_ev": {"mean": 3.63, "standard_deviation": 0.88, "sites": 6}, "below_conduction_edge_in_hse06_ev": {"mean": 1.05, "standard_deviation": 0.73, "sites": 6}, "above_valence_edge_by_site_in_hse06_ev": [4.8, 3.9, 2.67, 3.16, 2.81, 4.44]}, {"from_charge": "0", "to_charge": "+1", "above_valence_edge_in_hse06_ev": {"mean": 0.73, "standard_deviation": 0.46, "sites": 5}, "below_conduction_edge_in_hse06_ev": {"mean": 4.05, "standard_deviation": 0.26, "sites": 5}, "above_valence_edge_by_site_in_hse06_ev": [1.53, 0.44, null, 0.57, 0.67, 0.42], "notes_on_hse06": ["At 1 of the 6 sites there is no value, as a carrier lay away from the defect, the orbital nearest the gap wasn't the defect's, the changed state wasn't found on it, or a calculation failed. The mean leaves such sites out."]}, {"from_charge": "0", "to_charge": "−1", "above_valence_edge_in_hse06_ev": {"mean": 3.17, "standard_deviation": 0.75, "sites": 6}, "below_conduction_edge_in_hse06_ev": {"mean": 1.52, "standard_deviation": 0.49, "sites": 6}, "above_valence_edge_by_site_in_hse06_ev": [4.25, 3.37, 1.93, 3.0, 3.19, 3.26]}, {"from_charge": "−1", "to_charge": "0", "above_valence_edge_in_hse06_ev": {"mean": 1.27, "standard_deviation": 0.33, "sites": 4}, "below_conduction_edge_in_hse06_ev": {"mean": 3.52, "standard_deviation": 0.28, "sites": 4}, "above_valence_edge_by_site_in_hse06_ev": [1.54, 1.51, null, 1.18, null, 0.84], "notes_on_hse06": ["At 2 of the 6 sites there is no value, as a carrier lay away from the defect, the orbital nearest the gap wasn't the defect's, the changed state wasn't found on it, or a calculation failed. The mean leaves such sites out."]}], "u_by_charge_in_hse06_ev": {"+1": {"mean": 1.72, "standard_deviation": 0.78, "sites": 5}, "0": {"mean": 0.07, "standard_deviation": 0.56, "sites": 6}}, "states_in_hse06": [{"charge": "+2", "sites_by_where_its_carriers_lie": {"on or beside the defect": 5, "some trapped elsewhere in the film": 1}, "sites_where_it_is_the_lowest_of_the_charges_tried_somewhere_in_the_gap": 5, "sites_by_unpaired_electrons": {"1": 6}, "sites_by_element_with_most_spin": {"Si": 5, "N": 1}, "sites_with_a_new_bond_between_anions": {"N–Si": 5, "O–Si": 1}, "the_guests_spin_and_bonds_are_of": "the 5 of these sites with no carrier elsewhere", "spin_on_the_added_Si_where_the_state_has_unpaired_electrons": {"mean": 0.28, "standard_deviation": 0.18, "sites": 5}, "bonds_of_the_added_Si": {"Si": {"mean_number": 1.8, "mean_length_angstrom": 2.39}, "N": {"mean_number": 1.6, "mean_length_angstrom": 1.83}}, "formation_energy_in_r2scan_ev": {"mean": 4.99, "standard_deviation": 2.01, "sites": 6}}, {"charge": "+1", "sites_by_where_its_carriers_lie": {"on or beside the defect": 6}, "sites_where_it_is_the_lowest_of_the_charges_tried_somewhere_in_the_gap": 6, "sites_by_unpaired_electrons": {"0": 6}, "sites_with_a_new_bond_between_anions": {"N–Si": 5, "O–Si": 1}, "bonds_of_the_added_Si": {"Si": {"mean_number": 3.0, "mean_length_angstrom": 2.37}, "N": {"mean_number": 1.0, "mean_length_angstrom": 1.86}, "O": {"mean_number": 0.2, "mean_length_angstrom": 1.89}}, "formation_energy_in_r2scan_ev": {"mean": 4.81, "standard_deviation": 1.77, "sites": 6}}, {"charge": "0", "sites_by_where_its_carriers_lie": {"on or beside the defect": 6}, "sites_where_it_is_the_lowest_of_the_charges_tried_somewhere_in_the_gap": 4, "sites_by_unpaired_electrons": {"1": 6}, "sites_by_element_with_most_spin": {"Si": 6}, "sites_with_a_new_bond_between_anions": {"N–Si": 3}, "spin_on_the_added_Si_where_the_state_has_unpaired_electrons": {"mean": 0.36, "standard_deviation": 0.21, "sites": 6}, "bonds_of_the_added_Si": {"Si": {"mean_number": 3.0, "mean_length_angstrom": 2.31}, "N": {"mean_number": 0.5, "mean_length_angstrom": 1.82}}, "formation_energy_in_r2scan_ev": {"mean": 5.99, "standard_deviation": 1.19, "sites": 6}}, {"charge": "−1", "sites_where_it_is_the_lowest_of_the_charges_tried_somewhere_in_the_gap": 6, "sites_by_unpaired_electrons": {"0": 6}, "sites_with_a_new_bond_between_anions": {"N–Si": 3}, "bonds_of_the_added_Si": {"Si": {"mean_number": 3.2, "mean_length_angstrom": 2.28}, "N": {"mean_number": 0.5, "mean_length_angstrom": 1.75}}, "formation_energy_in_r2scan_ev": {"mean": 7.36, "standard_deviation": 0.79, "sites": 6}}], "film": {"cells": 6, "atoms_in_a_cell": {"N": 44, "O": 22, "Si": 44}, "atoms_of_all_its_cells_by_number_of_bonds_in_r2scan": {"N": {"2": 3, "3": 257, "4": 4}, "O": {"2": 128, "3": 4}, "Si": {"4": 259, "5": 5}}, "density_in_r2scan_rvv10_g_per_cm3": 2.84, "static_dielectric_constant_in_r2scan": 6.31, "electronic_dielectric_constant_in_r2scan": 3.33, "gap_in_hse06_ev": 4.68, "gap_in_r2scan_ev": 3.73, "cells_found_to_trap_one_hole_stably_with_nothing_added_in_hse06": "6 of 6", "level_of_that_hole_above_valence_edge_in_hse06_ev": {"mean": 0.44, "standard_deviation": 0.3, "sites": 6}, "cells_found_to_trap_one_electron_stably_with_nothing_added_in_hse06": "6 of 6", "level_of_that_electron_above_valence_edge_in_hse06_ev": {"mean": 3.75, "standard_deviation": 0.5, "sites": 6}}, "notes_on_the_results": {"warnings": ["In Si₃N₄, in both HSE06 and r²SCAN, a longer search lowered a few sites of defects in place of N by 2 eV or more, as the network rebonded about them, so these formation energies are the least settled."]}, "run_times": ["a batch of r²SCAN relaxations in our DFT code, 113 runs (110 atoms): 11 to 656 s each on 16 vCPUs (AMD EPYC, Intel Xeon).", "a batch of r²SCAN single points in our DFT code, 6 runs (110 atoms): 8 to 13 s each on 16 vCPUs (AMD EPYC).", "a batch of HSE06 relaxations in our DFT code, 38 runs (2 to 110 atoms): 13 to 962 s each on 16 vCPUs (AMD EPYC).", "a batch of HSE06 single points in our DFT code, 12 runs (110 atoms): 23 to 657 s each on 16 vCPUs (AMD EPYC)."]}